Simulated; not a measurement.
{"formula": "MgGaCrO4", "space_group": "P4_122", "property": "band gap", "method": {"name": "HSE06, without phonons or spin–orbit coupling", "program": "dft", "known_error": "In our tests on 44 magnetic insulators of 3d metals, HSE06 missed the measured gap, mostly an edge of absorption, by 0.7 eV on average, and was usually too wide."}, "notes": ["Whether the gap is direct is judged in the zone of the magnetic cell, which is twice as large as the crystal's primitive cell and folds its bands.", "Excitations within a partly filled d shell can absorb light far below this gap.", "The remaining notes are on the crystal's structure and ground state.", "r²SCAN+U can choose the wrong magnetic order, or give one to a crystal that really has none."], "caution": "The crystal's structure or ground state is in some doubt; see the notes after the results.", "structure": {"cell": {"a": 5.909, "c": 8.326}, "sites": [["Mg", "4c", 0.2492, 0.2492, 0.375], ["Ga", "4a", 0, 0.2498, 0], ["Cr", "4b", 0.5, 0.2518, 0], ["O", "8d", 0.0234, 0.2495, 0.7613], ["O", "8d", 0.2485, 0.4775, 0.9898]], "relaxed_in": "r²SCAN+U (U = 1 eV on Cr)", "starting_structure": "a calculated one from the Open Quantum Materials Database"}, "values": {"band_gap_eV": 5.19, "gap_type": "indirect, but nearly direct", "least_direct_gap_eV": 5.22, "sizes_of_the_largest_moments_within_atomic_spheres_μB": {"Cr": 2.48}}, "ground_state": {"method": "r²SCAN+U", "program": "dft", "energy_above_hull_meV_per_atom": 22, "band_gap_eV": 3.92, "magnetic_order": "antiferromagnetic"}, "notes_on_the_results": {"notes": ["The remaining notes are on the crystal's structure and ground state.", "The crystal lies 22 meV per atom above another structure of this formula, one from OQMD in space group P4_122 too but with its atoms arranged differently."]}, "run_times": {"this_property": ["HSE06 single point with band energies (56 atoms, 8 k-points, bands at 2 k-points, spin-polarised): 62 s on 32 vCPUs (AMD EPYC)."]}}